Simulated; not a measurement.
{"material": "amorphous Ga₀.₈Hf₀.₂O₁.₃₇N₀.₁₅ on Si", "family": "amorphous insulators on silicon, germanium and other cubic channels", "design": {"channel": "Si", "host": "Ga", "guest": "Hf", "share": 0.2, "nitrogen": 0.1}, "what": "one periodic stack of amorphous Ga₀.₈Hf₀.₂O₁.₃₇N₀.₁₅ and Si(001), with two interfaces", "formula": "Ga44Hf11N10O89Si88", "method": "A stack is periodic, with two abrupt interfaces on Si(001), and has no native oxide, interlayer, hydrogen or fixed charge. The insulator has just enough extra anions to take the electrons of the faces' cut bonds. The insulator was melted and quenched between the faces by the learned potential PET-MAD, with every mass set to 25 u, under restraints that keep the channel whole, its back bonds free of anions, the anions apart and the film unpolarised. Then r²SCAN relaxed it for up to about eight steps at one k-point, with the channel's inner planes held, and lined up the two sides by the potentials at their atoms. The insulator's edges are medians over 6 cells of the glass alone, which PET-MAD quenched and r²SCAN relaxed. They are from PBE0 with 1/ε∞ of exact exchange, in one snapshot of PET-MAD's zero-point and 300 K vibrations. The channel's edges are HSE06's at r²SCAN's lattice, with the valence edge raised as spin–orbit coupling raises r²SCAN's. The code is our DFT code, but for the channel's lattice and spin–orbit shift and the glass's ε∞, which are VASP's.", "check_against_measurements": {"summary": "This method failed its check, against internal photoemission from one group on 12 channels and photoemission from seven groups on silicon. Between channels, a change in the insulator's conduction edge over the channel's valence edge was 0.68 eV off (root mean square), where 0.5 was allowed and predicting no change gives 0.70. A change of insulator was 0.69 eV off for electrons, against 0.64, and 0.87 for holes, against 0.92. Without silica, both were about twice as far off as predicting no change. Against internal photoemission, the conduction edges of insulators other than silica lay 0.5 eV too low on silicon, on average, and 0.5 eV too high on germanium. Barriers for holes were 0.7 eV too high on average, and Al₂O₃'s and HfO₂'s on silicon 0.9 to 2.3 eV too high. Nine of the alloy channels weren't compared, SiGe among them. The channel's gap, which the barrier for electrons subtracts, is unchecked, as are the density, the permittivity and the bonds.", "properties": {}}, "caveats": ["The potential feels no long-range field, and it sets where the ions near the interface end up, and so the interface's dipole. Melting eight pairs again in r²SCAN moved their mean barriers by up to 0.7 eV, and the standard errors leave that out.", "A stack has a gap if r²SCAN gives it over 0.3 eV at its one k-point. The others are averaged in, and the mean is unsound if they are the majority.", "By our own rule, a cell is partly crystallised if its cations' strongest Bragg peak is over half a perfect crystal's. Glassy ones have 0.15 to 0.4 of it, and some lie between.", "The hybrid's gaps of these glasses can miss those of real films by about 2 eV either way. Silica's is 9.9 eV against a measured 8.9 (Afanas'ev and Stesmans, 2000)."], "this_stack": {"electron_barrier_ev": null, "hole_barrier_ev": null, "r2scan_gap_at_one_k_point_ev": 0.157}, "mean_of_all_stacks": {"electron_barrier_ev": null, "hole_barrier_ev": null, "percent_with_a_gap": 20.0}, "partly_crystallised": false, "strongest_bragg_peak_of_the_cations": 0.271, "mean_atom_of_the_channel_faces": {"bonds_to_insulator_anions": 1.938, "bonds_to_insulator_cations": 0.0, "bonds_along_the_face": 0.0, "share_with_under_four_bonds": 0.062}, "largest_force_left_ev_angstrom": 0.136, "quench_ps": 14.7, "structure_from_learned_potential": {"lattice_angstrom": [[10.88, 0.0, 0.0], [0.0, 10.88, 0.0], [0.0, 0.0, 33.149]], "sites_fractional": [["Si", 0.0248, 0.0459, 0.418], ["Si", 0.2252, 0.2617, 0.411], ["Si", 0.9979, 0.5124, 0.395], ["Si", 0.2925, 0.7954, 0.422], ["Si", 0.4893, 0.0045, 0.4073], ["Si", 0.6903, 0.2223, 0.417], ["Si", 0.5241, 0.5293, 0.409], ["Si", 0.7387, 0.7312, 0.4133], ["Si", 0.1222, 0.3752, 0.3627], ["Si", 0.366, 0.1386, 0.3699], ["Si", 0.1317, 0.8871, 0.3782], ["Si", 0.378, 0.646, 0.3733], ["Si", 0.616, 0.3721, 0.3695], ["Si", 0.8642, 0.132, 0.3769], ["Si", 0.6262, 0.8758, 0.3715], ["Si", 0.8607, 0.6354, 0.3639], ["Si", 0.9891, 0.2445, 0.3284], ["Si", 0.2475, 0.0021, 0.3301], ["Si", 0.0096, 0.7594, 0.331], ["Si", 0.2573, 0.5113, 0.3295], ["Si", 0.496, 0.2509, 0.3274], ["Si", 0.7534, 0.0021, 0.331], ["Si", 0.504, 0.7533, 0.3284], ["Si", 0.7448, 0.4935, 0.3272], ["Si", 0.125, 0.125, 0.2872], ["Si", 0.375, 0.375, 0.2872], ["Si", 0.125, 0.625, 0.2872], ["Si", 0.375, 0.875, 0.2872], ["Si", 0.625, 0.125, 0.2872], ["Si", 0.875, 0.375, 0.2872], ["Si", 0.625, 0.625, 0.2872], ["Si", 0.875, 0.875, 0.2872], ["Si", 0.0, 0.0, 0.2462], ["Si", 0.25, 0.25, 0.2462], ["Si", 0.0, 0.5, 0.2462], ["Si", 0.25, 0.75, 0.2462], ["Si", 0.5, 0.0, 0.2462], ["Si", 0.75, 0.25, 0.2462], ["Si", 0.5, 0.5, 0.2462], ["Si", 0.75, 0.75, 0.2462], ["Si", 0.125, 0.375, 0.2051], ["Si", 0.375, 0.125, 0.2051], ["Si", 0.125, 0.875, 0.2051], ["Si", 0.375, 0.625, 0.2051], ["Si", 0.625, 0.375, 0.2051], ["Si", 0.875, 0.125, 0.2051], ["Si", 0.625, 0.875, 0.2051], ["Si", 0.875, 0.625, 0.2051], ["Si", 0.0, 0.25, 0.1641], ["Si", 0.25, 0.0, 0.1641], ["Si", 0.0, 0.75, 0.1641], ["Si", 0.25, 0.5, 0.1641], ["Si", 0.5, 0.25, 0.1641], ["Si", 0.75, 0.0, 0.1641], ["Si", 0.5, 0.75, 0.1641], ["Si", 0.75, 0.5, 0.1641], ["Si", 0.125, 0.125, 0.1231], ["Si", 0.375, 0.375, 0.1231], ["Si", 0.125, 0.625, 0.1231], ["Si", 0.375, 0.875, 0.1231], ["Si", 0.625, 0.125, 0.1231], ["Si", 0.875, 0.375, 0.1231], ["Si", 0.625, 0.625, 0.1231], ["Si", 0.875, 0.875, 0.1231], ["Si", 0.0051, 0.9944, 0.0807], ["Si", 0.253, 0.2456, 0.0814], ["Si", 0.0047, 0.4937, 0.0798], ["Si", 0.2544, 0.7464, 0.0806], ["Si", 0.5039, 0.9955, 0.0811], ["Si", 0.7559, 0.2447, 0.0797], ["Si", 0.5076, 0.4943, 0.0826], ["Si", 0.7592, 0.74, 0.0825], ["Si", 0.1306, 0.3668, 0.0378], ["Si", 0.3769, 0.118, 0.0397], ["Si", 0.1316, 0.869, 0.0379], ["Si", 0.3849, 0.618, 0.0416], ["Si", 0.6294, 0.3706, 0.0393], ["Si", 0.8818, 0.1158, 0.0375], ["Si", 0.6358, 0.8658, 0.043], ["Si", 0.8791, 0.6143, 0.0379], ["Si", 0.033, 0.2132, 0.9962], ["Si", 0.2421, 0.0081, 0.9954], ["Si", 0.9871, 0.7602, 0.9976], ["Si", 0.283, 0.4752, 0.0003], ["Si", 0.4821, 0.2642, 0.0001], ["Si", 0.7747, 0.9636, 0.9986], ["Si", 0.5373, 0.7178, 0.003], ["Si", 0.7375, 0.5044, 0.9944], ["Ga", 0.9425, 0.6564, 0.9114], ["Ga", 0.6519, 0.6866, 0.9274], ["O", 0.1398, 0.5501, 0.6033], ["O", 0.2737, 0.9321, 0.7364], ["O", 0.7933, 0.4435, 0.9532], ["O", 0.0507, 0.7672, 0.7498], ["N", 0.5456, 0.2286, 0.5924], ["Ga", 0.2093, 0.2829, 0.8759], ["O", 0.5552, 0.0144, 0.524], ["O", 0.2361, 0.6977, 0.4551], ["O", 0.0457, 0.2504, 0.7189], ["O", 0.837, 0.131, 0.8267], ["Ga", 0.6562, 0.2978, 0.6339], ["O", 0.9776, 0.2607, 0.9539], ["O", 0.2011, 0.4281, 0.6747], ["Ga", 0.5411, 0.9197, 0.7812], ["Ga", 0.5266, 0.5974, 0.78], ["N", 0.2792, 0.7154, 0.6691], ["O", 0.5648, 0.1794, 0.8293], ["Ga", 0.4223, 0.7068, 0.6424], ["Ga", 0.2684, 0.513, 0.5688], ["Ga", 0.0005, 0.5439, 0.5711], ["O", 0.7613, 0.4081, 0.75], ["O", 0.4113, 0.8219, 0.5263], ["O", 0.7961, 0.2032, 0.6231], ["Ga", 0.9641, 0.0914, 0.7326], ["Ga", 0.0399, 0.9921, 0.512], ["O", 0.8244, 0.1862, 0.7122], ["O", 0.1833, 0.855, 0.8139], ["O", 0.244, 0.5456, 0.9593], ["O", 0.7898, 0.1744, 0.5371], ["Ga", 0.2152, 0.003, 0.7855], ["Ga", 0.5864, 0.913, 0.6427], ["Ga", 0.3425, 0.3355, 0.494], ["N", 0.7886, 0.6824, 0.8949], ["Hf", 0.3741, 0.9998, 0.4996], ["O", 0.2328, 0.647, 0.5344], ["O", 0.6617, 0.454, 0.6021], ["Ga", 0.893, 0.3486, 0.7161], ["O", 0.5742, 0.7615, 0.7606], ["Ga", 0.3646, 0.2564, 0.7653], ["O", 0.6652, 0.912, 0.8194], ["Hf", 0.0349, 0.7333, 0.8131], ["O", 0.5644, 0.7579, 0.8838], ["N", 0.2619, 0.4452, 0.8719], ["Ga", 0.4312, 0.1, 0.8491], ["O", 0.5558, 0.5531, 0.7263], ["Ga", 0.176, 0.5848, 0.6584], ["N", 0.3914, 0.9177, 0.4393], ["O", 0.7236, 0.9773, 0.6703], ["O", 0.7924, 0.3786, 0.851], ["O", 0.0651, 0.6937, 0.8718], ["O", 0.5691, 0.7597, 0.6693], ["O", 0.0123, 0.4948, 0.9093], ["Ga", 0.4141, 0.1241, 0.608], ["Ga", 0.8901, 0.5977, 0.654], ["O", 0.883, 0.4208, 0.66], ["O", 0.0577, 0.0841, 0.7849], ["O", 0.9759, 0.3736, 0.5739], ["Ga", 0.2485, 0.8106, 0.5448], ["Hf", 0.8901, 0.3502, 0.9119], ["O", 0.8036, 0.6607, 0.7002], ["O", 0.1315, 0.5724, 0.7998], ["O", 0.7429, 0.4563, 0.5218], ["Ga", 0.6145, 0.4197, 0.4849], ["O", 0.3795, 0.3673, 0.9867], ["O", 0.6759, 0.9771, 0.5926], ["O", 0.0366, 0.7084, 0.9542], ["O", 0.8183, 0.763, 0.4528], ["O", 0.9753, 0.0101, 0.4621], ["O", 0.1404, 0.8528, 0.5857], ["O", 0.8865, 0.6184, 0.7911], ["Hf", 0.1446, 0.8452, 0.6976], ["O", 0.1311, 0.1518, 0.4249], ["O", 0.4873, 0.385, 0.5222], ["Ga", 0.2745, 0.4959, 0.8188], ["Ga", 0.8093, 0.4645, 0.8022], ["Ga", 0.0873, 0.4325, 0.7689], ["O", 0.3079, 0.7427, 0.8863], ["Ga", 0.7352, 0.5705, 0.5657], ["O", 0.2559, 0.3662, 0.4452], ["O", 0.4986, 0.7888, 0.9607], ["O", 0.6009, 0.294, 0.6844], ["N", 0.7007, 0.7151, 0.5361], ["Ga", 0.6449, 0.1278, 0.5557], ["O", 0.9598, 0.3492, 0.7923], ["O", 0.5423, 0.0234, 0.7363], ["O", 0.881, 0.8625, 0.9867], ["O", 0.1385, 0.112, 0.9833], ["O", 0.9563, 0.961, 0.6131], ["O", 0.4856, 0.4732, 0.4527], ["O", 0.5108, 0.0208, 0.8967], ["Ga", 0.9345, 0.3016, 0.6222], ["Ga", 0.7034, 0.0653, 0.7187], ["O", 0.9898, 0.611, 0.5182], ["O", 0.3025, 0.948, 0.9551], ["O", 0.033, 0.553, 0.4389], ["Hf", 0.1474, 0.5623, 0.4859], ["O", 0.4919, 0.811, 0.6038], ["O", 0.9869, 0.3221, 0.4911], ["O", 0.9389, 0.8617, 0.5319], ["Ga", 0.8134, 0.0339, 0.6263], ["O", 0.0215, 0.9726, 0.7001], ["Ga", 0.6032, 0.3867, 0.7292], ["O", 0.8843, 0.8354, 0.8286], ["O", 0.0516, 0.1902, 0.6359], ["O", 0.3571, 0.1715, 0.489], ["Ga", 0.6414, 0.6945, 0.7131], ["O", 0.7437, 0.2087, 0.9039], ["O", 0.637, 0.6236, 0.4221], ["O", 0.0324, 0.6779, 0.6732], ["O", 0.2278, 0.9862, 0.6605], ["O", 0.5369, 0.2073, 0.9599], ["O", 0.274, 0.2012, 0.6243], ["N", 0.8829, 0.6462, 0.5983], ["O", 0.5924, 0.1057, 0.4259], ["O", 0.2416, 0.3702, 0.7807], ["O", 0.3332, 0.1217, 0.7971], ["O", 0.0419, 0.2563, 0.8704], ["Ga", 0.9686, 0.8124, 0.5858], ["Hf", 0.1851, 0.2556, 0.6764], ["Ga", 0.3689, 0.03, 0.6998], ["Ga", 0.0801, 0.287, 0.5345], ["O", 0.8206, 0.9893, 0.7524], ["O", 0.1987, 0.9268, 0.5056], ["Ga", 0.8487, 0.735, 0.5059], ["Hf", 0.188, 0.584, 0.9052], ["O", 0.3804, 0.6288, 0.8067], ["O", 0.2952, 0.1463, 0.8779], ["O", 0.7077, 0.9918, 0.9565], ["Ga", 0.6278, 0.1092, 0.9287], ["Ga", 0.5135, 0.3996, 0.5769], ["Hf", 0.7106, 0.7384, 0.843], ["Ga", 0.9387, 0.6477, 0.7355], ["Hf", 0.1555, 0.0451, 0.6066], ["O", 0.3218, 0.0274, 0.5722], ["O", 0.9985, 0.4909, 0.7264], ["Hf", 0.5752, 0.8452, 0.5516], ["O", 0.4116, 0.5229, 0.5967], ["O", 0.4902, 0.3636, 0.769], ["N", 0.2132, 0.4057, 0.5267], ["Hf", 0.419, 0.8709, 0.9163], ["N", 0.6356, 0.6163, 0.9781], ["O", 0.3226, 0.1908, 0.7141], ["O", 0.4209, 0.9156, 0.8214], ["Ga", 0.3279, 0.7781, 0.8317], ["Ga", 0.8267, 0.3002, 0.5026], ["O", 0.6582, 0.579, 0.8143], ["Ga", 0.7083, 0.2273, 0.8496], ["O", 0.0793, 0.1196, 0.549], ["Ga", 0.9888, 0.2055, 0.8204], ["Ga", 0.8171, 0.9761, 0.8068], ["N", 0.7155, 0.3042, 0.4589], ["O", 0.4709, 0.0329, 0.6541]]}, "structure_after_r2scan": {"lattice_angstrom": [[10.88, 0.0, 0.0], [0.0, 10.88, 0.0], [0.0, 0.0, 33.149]], "sites_fractional": [["Si", 0.0221, 0.0439, 0.4169], ["Si", 0.2304, 0.2473, 0.4079], ["Si", 0.0034, 0.505, 0.3969], ["Si", 0.2872, 0.7986, 0.4193], ["Si", 0.4899, 0.0019, 0.4062], ["Si", 0.6832, 0.2219, 0.4166], ["Si", 0.5223, 0.5362, 0.4089], ["Si", 0.7411, 0.7325, 0.4119], ["Si", 0.1253, 0.3708, 0.3628], ["Si", 0.3681, 0.1309, 0.3675], ["Si", 0.1274, 0.8882, 0.3771], ["Si", 0.3761, 0.6476, 0.373], ["Si", 0.611, 0.3735, 0.3704], ["Si", 0.8606, 0.1327, 0.3777], ["Si", 0.6275, 0.8749, 0.3711], ["Si", 0.8683, 0.6325, 0.3654], ["Si", 0.9876, 0.2436, 0.3285], ["Si", 0.246, 0.9992, 0.3287], ["Si", 0.0096, 0.7584, 0.3301], ["Si", 0.2567, 0.5111, 0.3292], ["Si", 0.496, 0.2509, 0.3269], ["Si", 0.7531, 0.0023, 0.3307], ["Si", 0.504, 0.7533, 0.3281], ["Si", 0.7455, 0.4929, 0.3282], ["Si", 0.125, 0.125, 0.2872], ["Si", 0.375, 0.375, 0.2872], ["Si", 0.125, 0.625, 0.2872], ["Si", 0.375, 0.875, 0.2872], ["Si", 0.625, 0.125, 0.2872], ["Si", 0.875, 0.375, 0.2872], ["Si", 0.625, 0.625, 0.2872], ["Si", 0.875, 0.875, 0.2872], ["Si", 0.0, 0.0, 0.2462], ["Si", 0.25, 0.25, 0.2462], ["Si", 0.0, 0.5, 0.2462], ["Si", 0.25, 0.75, 0.2462], ["Si", 0.5, 0.0, 0.2462], ["Si", 0.75, 0.25, 0.2462], ["Si", 0.5, 0.5, 0.2462], ["Si", 0.75, 0.75, 0.2462], ["Si", 0.125, 0.375, 0.2051], ["Si", 0.375, 0.125, 0.2051], ["Si", 0.125, 0.875, 0.2051], ["Si", 0.375, 0.625, 0.2051], ["Si", 0.625, 0.375, 0.2051], ["Si", 0.875, 0.125, 0.2051], ["Si", 0.625, 0.875, 0.2051], ["Si", 0.875, 0.625, 0.2051], ["Si", 0.0, 0.25, 0.1641], ["Si", 0.25, 0.0, 0.1641], ["Si", 0.0, 0.75, 0.1641], ["Si", 0.25, 0.5, 0.1641], ["Si", 0.5, 0.25, 0.1641], ["Si", 0.75, 0.0, 0.1641], ["Si", 0.5, 0.75, 0.1641], ["Si", 0.75, 0.5, 0.1641], ["Si", 0.125, 0.125, 0.1231], ["Si", 0.375, 0.375, 0.1231], ["Si", 0.125, 0.625, 0.1231], ["Si", 0.375, 0.875, 0.1231], ["Si", 0.625, 0.125, 0.1231], ["Si", 0.875, 0.375, 0.1231], ["Si", 0.625, 0.625, 0.1231], ["Si", 0.875, 0.875, 0.1231], ["Si", 0.0023, 0.9963, 0.081], ["Si", 0.2517, 0.2467, 0.0818], ["Si", 0.0016, 0.4967, 0.0805], ["Si", 0.2514, 0.7494, 0.0811], ["Si", 0.5017, 0.9979, 0.0815], ["Si", 0.7529, 0.2478, 0.0801], ["Si", 0.5049, 0.4974, 0.0829], ["Si", 0.7568, 0.7423, 0.0826], ["Si", 0.1263, 0.3695, 0.0395], ["Si", 0.3758, 0.1206, 0.0398], ["Si", 0.1281, 0.8712, 0.038], ["Si", 0.3814, 0.623, 0.0424], ["Si", 0.6265, 0.3751, 0.0396], ["Si", 0.8769, 0.1187, 0.0383], ["Si", 0.6316, 0.8684, 0.0436], ["Si", 0.8763, 0.6178, 0.0378], ["Si", 0.0283, 0.2181, 0.9986], ["Si", 0.2364, 0.0141, 0.9971], ["Si", 0.9816, 0.7652, 0.9979], ["Si", 0.2768, 0.4793, 0.0033], ["Si", 0.4771, 0.2711, 0.0013], ["Si", 0.7698, 0.9663, 0.0001], ["Si", 0.5315, 0.7238, 0.0034], ["Si", 0.7312, 0.5126, 0.9958], ["Ga", 0.9286, 0.6626, 0.9111], ["Ga", 0.6402, 0.6866, 0.9259], ["O", 0.1228, 0.5524, 0.6046], ["O", 0.2514, 0.9457, 0.7385], ["O", 0.7863, 0.4509, 0.9546], ["O", 0.0273, 0.778, 0.751], ["N", 0.5268, 0.2301, 0.5943], ["Ga", 0.1991, 0.299, 0.8789], ["O", 0.5444, 0.0128, 0.5264], ["O", 0.2264, 0.7126, 0.4555], ["O", 0.0341, 0.2733, 0.7221], ["O", 0.8287, 0.1449, 0.8301], ["Ga", 0.6363, 0.3112, 0.6332], ["O", 0.973, 0.2694, 0.9565], ["O", 0.1857, 0.4487, 0.6786], ["Ga", 0.5384, 0.9343, 0.788], ["Ga", 0.5062, 0.5775, 0.7851], ["N", 0.2575, 0.7306, 0.6737], ["O", 0.5525, 0.2024, 0.8332], ["Ga", 0.4084, 0.7449, 0.6553], ["Ga", 0.2495, 0.5146, 0.5683], ["Ga", 0.9835, 0.5583, 0.5721], ["O", 0.7434, 0.4233, 0.7512], ["O", 0.4004, 0.8273, 0.5346], ["O", 0.7797, 0.2199, 0.6269], ["Ga", 0.9553, 0.1097, 0.7372], ["Ga", 0.0337, 0.0003, 0.5121], ["O", 0.8131, 0.2011, 0.7177], ["O", 0.1729, 0.8644, 0.8153], ["O", 0.2336, 0.5499, 0.9624], ["O", 0.7706, 0.1828, 0.5422], ["Ga", 0.2079, 0.0158, 0.7888], ["Ga", 0.5757, 0.9336, 0.6497], ["Ga", 0.324, 0.3252, 0.4946], ["N", 0.7762, 0.6857, 0.8927], ["Hf", 0.3669, 0.9889, 0.4977], ["O", 0.2198, 0.6611, 0.5396], ["O", 0.6411, 0.4592, 0.5999], ["Ga", 0.8731, 0.3645, 0.7165], ["O", 0.5874, 0.7705, 0.7744], ["Ga", 0.3498, 0.2712, 0.7672], ["O", 0.6569, 0.9323, 0.8281], ["Hf", 0.0237, 0.7452, 0.8152], ["O", 0.5508, 0.7607, 0.8829], ["N", 0.2455, 0.4622, 0.8745], ["Ga", 0.4235, 0.1161, 0.8529], ["O", 0.5385, 0.5752, 0.7292], ["Ga", 0.1594, 0.6012, 0.6578], ["N", 0.3887, 0.9172, 0.4385], ["O", 0.7145, 0.9972, 0.6746], ["O", 0.7851, 0.388, 0.854], ["O", 0.054, 0.7008, 0.8722], ["O", 0.5362, 0.8069, 0.6874], ["O", 0.0021, 0.5038, 0.9114], ["Ga", 0.3945, 0.1304, 0.6115], ["Ga", 0.8728, 0.6136, 0.6557], ["O", 0.8657, 0.4368, 0.6608], ["O", 0.0528, 0.103, 0.7879], ["O", 0.9588, 0.3871, 0.573], ["Ga", 0.2378, 0.825, 0.553], ["Hf", 0.8837, 0.3566, 0.9147], ["O", 0.7833, 0.6779, 0.7025], ["O", 0.1092, 0.5808, 0.7985], ["O", 0.7256, 0.4609, 0.5213], ["Ga", 0.5989, 0.4212, 0.4832], ["O", 0.3732, 0.3734, 0.9886], ["O", 0.6591, 0.9887, 0.5978], ["O", 0.0289, 0.7146, 0.9534], ["O", 0.813, 0.7694, 0.453], ["O", 0.9747, 0.0058, 0.4616], ["O", 0.1184, 0.8609, 0.5908], ["O", 0.8609, 0.6332, 0.7949], ["Hf", 0.115, 0.8558, 0.7004], ["O", 0.1325, 0.145, 0.4251], ["O", 0.4735, 0.3718, 0.52], ["Ga", 0.2478, 0.5097, 0.8213], ["Ga", 0.7926, 0.4725, 0.8051], ["Ga", 0.0721, 0.4365, 0.7666], ["O", 0.294, 0.7538, 0.8886], ["Ga", 0.7174, 0.5746, 0.564], ["O", 0.28, 0.3413, 0.442], ["O", 0.487, 0.795, 0.9616], ["O", 0.5819, 0.3197, 0.6836], ["N", 0.6898, 0.7274, 0.5384], ["Ga", 0.6237, 0.1328, 0.5571], ["O", 0.9447, 0.363, 0.794], ["O", 0.5461, 0.0394, 0.745], ["O", 0.8755, 0.8666, 0.9863], ["O", 0.1336, 0.1182, 0.9847], ["O", 0.9372, 0.9741, 0.6153], ["O", 0.4792, 0.4959, 0.454], ["O", 0.5017, 0.0318, 0.8988], ["Ga", 0.9164, 0.3188, 0.6217], ["Ga", 0.6996, 0.0741, 0.7251], ["O", 0.9758, 0.6271, 0.5196], ["O", 0.294, 0.9558, 0.9557], ["O", 0.0377, 0.5313, 0.4424], ["Hf", 0.1374, 0.5888, 0.4884], ["O", 0.5013, 0.8083, 0.6137], ["O", 0.9654, 0.2994, 0.4905], ["O", 0.9247, 0.8755, 0.5334], ["Ga", 0.7982, 0.052, 0.6289], ["O", 0.0009, 0.991, 0.7026], ["Ga", 0.5879, 0.4088, 0.7283], ["O", 0.8742, 0.8445, 0.8302], ["O", 0.0328, 0.2102, 0.6384], ["O", 0.3325, 0.1593, 0.4991], ["Ga", 0.6275, 0.7177, 0.7228], ["O", 0.7388, 0.215, 0.9069], ["O", 0.6404, 0.6247, 0.4208], ["O", 0.0156, 0.6952, 0.6724], ["O", 0.2018, 0.9983, 0.6634], ["O", 0.5284, 0.2217, 0.9592], ["O", 0.2555, 0.2128, 0.6264], ["N", 0.8652, 0.658, 0.5997], ["O", 0.5867, 0.1041, 0.427], ["O", 0.2258, 0.3807, 0.7831], ["O", 0.327, 0.1348, 0.7989], ["O", 0.0328, 0.2686, 0.8728], ["Ga", 0.9471, 0.825, 0.5871], ["Hf", 0.1686, 0.2767, 0.6773], ["Ga", 0.331, 0.0429, 0.6995], ["Ga", 0.0627, 0.2955, 0.5332], ["O", 0.8185, 0.002, 0.7578], ["O", 0.1909, 0.9282, 0.5099], ["Ga", 0.8348, 0.7499, 0.5063], ["Hf", 0.1748, 0.5987, 0.9099], ["O", 0.3628, 0.6361, 0.8087], ["O", 0.285, 0.1624, 0.8794], ["O", 0.6979, 0.9975, 0.9588], ["Ga", 0.6209, 0.1169, 0.9316], ["Ga", 0.4941, 0.3949, 0.5742], ["Hf", 0.6963, 0.7442, 0.841], ["Ga", 0.9117, 0.6588, 0.7401], ["Hf", 0.1326, 0.0562, 0.6086], ["O", 0.3022, 0.0188, 0.582], ["O", 0.9748, 0.5073, 0.7277], ["Hf", 0.566, 0.8518, 0.5578], ["O", 0.3885, 0.5037, 0.596], ["O", 0.4738, 0.3873, 0.7696], ["N", 0.1946, 0.4152, 0.5237], ["Hf", 0.4107, 0.8793, 0.9175], ["N", 0.6303, 0.6244, 0.9781], ["O", 0.3028, 0.2062, 0.7159], ["O", 0.4079, 0.9273, 0.8246], ["Ga", 0.3186, 0.7869, 0.8341], ["Ga", 0.8062, 0.2964, 0.5032], ["O", 0.6394, 0.5701, 0.8183], ["Ga", 0.6993, 0.2392, 0.8536], ["O", 0.0681, 0.1275, 0.5509], ["Ga", 0.9781, 0.2221, 0.8232], ["Ga", 0.8082, 0.9887, 0.8123], ["N", 0.6995, 0.3032, 0.4596], ["O", 0.4502, 0.0448, 0.6591]]}, "definitions": "The barrier for holes is the channel's valence edge less the insulator's, and that for electrons is the insulator's conduction edge less the channel's. By our own rule, the glass's valence edge passes over one filled level for every 20 anions, which in oxides usually puts it 0.2 to 0.7 eV under the highest, and with nitrogen can put it further. Its conduction edge passes over up to as many empty levels that are spread over fewer than ten atoms.", "notes_on_the_results": {"why_null": "Most of this design's stacks have no gap, so charge can cross their interfaces and pin the line-up. The mean barriers are left null, as are those of each stack with no gap."}, "run_times": ["r²SCAN and HSE06 on the channel's crystal in our DFT code (8 atoms): 26 s on 16 vCPUs (Intel Xeon).", "melt, quench and vibrations of the glass with PET-MAD, 6 runs (116 atoms): 2,248 to 2,426 s each on 4 vCPUs (AMD EPYC).", "r²SCAN relaxation of the glass in our DFT code, 6 runs (116 atoms): 146 to 1,427 s each on 16 vCPUs (AMD EPYC, Intel Xeon).", "levels of the glass in our DFT code, once with HSE06 and twice with dielectric-dependent PBE0, 6 runs (116 atoms): 472 to 779 s each on 16 vCPUs (AMD EPYC, Intel Xeon).", "melt and quench of the insulator on the channel with PET-MAD, 10 runs (242 atoms): 514 to 1,281 s each on 16 vCPUs (AMD EPYC, Intel Xeon).", "r²SCAN relaxation of the stack in our DFT code, 10 runs (242 atoms): 130 to 338 s each on 16 vCPUs (AMD EPYC, Intel Xeon)."]}